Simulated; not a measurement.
{"formula": "Mg3ZnO4", "space_group": "Cm", "property": "shifts of the vibrations at Γ with pressure", "method": {"name": "harmonic modes at Γ, from force constants by perturbation theory in r²SCAN, in cells with 2% less and more volume, with the shape and atoms relaxed", "program": "The DFT code, with our own scripts for the modes and their slopes", "known_error": "In our tests on 14 insulators without moments, half of 62 measured slopes, all under 10 cm⁻¹ per GPa, were met within 0.4, and nine in ten within 1.1."}, "notes": ["A Grüneisen parameter is −d ln ν/d ln V, and a slope is that times the frequency over the bulk modulus, both at zero pressure and 0 K.", "In our tests, two codes' Grüneisen parameters differed by up to 0.15 for lines above 170 cm⁻¹, and mostly by up to 0.4 for those from 90 to 150, and none under 90 was compared. For a line near 90 cm⁻¹ that pressure softens fast, they were −5.9 and −4.4.", "Polar modes are taken at their transverse frequencies.", "The cell's angles change too, so the axes' changes needn't add up to the volume's.", "The remaining notes are on the crystal's structure and ground state.", "The gap in r²SCAN is typically 20 to 30% too narrow, by our tests."], "caution": "The crystal's structure or ground state is in some doubt; see the notes after the results.", "values": {"highest_mode_slope_cm-1_per_GPa": 5.3, "highest_mode_gruneisen_parameter": 1.23, "least_gruneisen_parameter_of_modes_from_50_cm-1": -1.0, "modes": [{"frequency_cm-1": 137, "symmetry": "A″", "allowed_in": "Raman and infrared", "gruneisen_parameter": -0.2, "slope_cm-1_per_GPa": -0.2, "kinetic_energy_and_motion": "Zn 53%, Mg 26%, O 21%"}, {"frequency_cm-1": 149, "symmetry": "A′", "allowed_in": "Raman and infrared", "gruneisen_parameter": -0.5, "slope_cm-1_per_GPa": -0.6, "kinetic_energy_and_motion": "Zn 38%, Mg 37%, O 26%"}, {"frequency_cm-1": 155, "symmetry": "A′", "allowed_in": "Raman and infrared", "gruneisen_parameter": -0.9, "slope_cm-1_per_GPa": -1.1, "kinetic_energy_and_motion": "Zn 42%, Mg 34%, O 24%"}, {"frequency_cm-1": 166, "symmetry": "A′", "allowed_in": "Raman and infrared", "gruneisen_parameter": -1.0, "slope_cm-1_per_GPa": -1.3, "kinetic_energy_and_motion": "Mg 65%, O 34%"}, {"frequency_cm-1": 197, "symmetry": "A″", "allowed_in": "Raman and infrared", "gruneisen_parameter": 0.04, "slope_cm-1_per_GPa": 0.1, "kinetic_energy_and_motion": "Mg 62%, O 35%"}, {"frequency_cm-1": 223, "symmetry": "A″", "allowed_in": "Raman and infrared", "gruneisen_parameter": -0.27, "slope_cm-1_per_GPa": -0.5, "kinetic_energy_and_motion": "Mg 65%, O 35%"}, {"frequency_cm-1": 358, "symmetry": "A′", "allowed_in": "Raman and infrared", "gruneisen_parameter": 1.01, "slope_cm-1_per_GPa": 2.8, "kinetic_energy_and_motion": "O 46%, Mg 29%, Zn 26%; stretches Zn–O"}, {"frequency_cm-1": 372, "symmetry": "A′", "allowed_in": "Raman and infrared", "gruneisen_parameter": 1.05, "slope_cm-1_per_GPa": 3.1, "kinetic_energy_and_motion": "Mg 37%, O 36%, Zn 27%; stretches Zn–O"}, {"frequency_cm-1": 420, "symmetry": "A″", "allowed_in": "Raman and infrared", "gruneisen_parameter": 2.01, "slope_cm-1_per_GPa": 6.6, "kinetic_energy_and_motion": "O 87%; stretches Zn–O"}, {"frequency_cm-1": 445, "symmetry": "A′", "allowed_in": "Raman and infrared", "gruneisen_parameter": 1.04, "slope_cm-1_per_GPa": 3.6, "kinetic_energy_and_motion": "Mg 64%, O 36%; stretches Mg–O"}, {"frequency_cm-1": 473, "symmetry": "A′", "allowed_in": "Raman and infrared", "gruneisen_parameter": 1.27, "slope_cm-1_per_GPa": 4.7, "kinetic_energy_and_motion": "Mg 81%, O 19%"}, {"frequency_cm-1": 491, "symmetry": "A′", "allowed_in": "Raman and infrared", "gruneisen_parameter": 1.59, "slope_cm-1_per_GPa": 6.1, "kinetic_energy_and_motion": "Mg 55%, O 45%; stretches Mg–O"}, {"frequency_cm-1": 506, "symmetry": "A′", "allowed_in": "Raman and infrared", "gruneisen_parameter": 1.25, "slope_cm-1_per_GPa": 5.0, "kinetic_energy_and_motion": "O 64%, Mg 35%; stretches Mg–O"}, {"frequency_cm-1": 515, "symmetry": "A′", "allowed_in": "Raman and infrared", "gruneisen_parameter": 1.36, "slope_cm-1_per_GPa": 5.5, "kinetic_energy_and_motion": "O 57%, Mg 43%; stretches Mg–O"}, {"frequency_cm-1": 532, "symmetry": "A″", "allowed_in": "Raman and infrared", "gruneisen_parameter": 1.83, "slope_cm-1_per_GPa": 7.6, "kinetic_energy_and_motion": "O 64%, Mg 36%; stretches Mg–O"}, {"frequency_cm-1": 536, "symmetry": "A′", "allowed_in": "Raman and infrared", "gruneisen_parameter": 1.76, "slope_cm-1_per_GPa": 7.4, "kinetic_energy_and_motion": "O 62%, Mg 38%; stretches Mg–O"}, {"frequency_cm-1": 539, "symmetry": "A′", "allowed_in": "Raman and infrared", "gruneisen_parameter": 1.01, "slope_cm-1_per_GPa": 4.2, "kinetic_energy_and_motion": "O 97%; stretches Mg–O"}, {"frequency_cm-1": 540, "symmetry": "A″", "allowed_in": "Raman and infrared", "gruneisen_parameter": 1.9, "slope_cm-1_per_GPa": 8.0, "kinetic_energy_and_motion": "O 64%, Mg 36%; stretches Mg–O"}, {"frequency_cm-1": 542, "symmetry": "A″", "allowed_in": "Raman and infrared", "gruneisen_parameter": 1.84, "slope_cm-1_per_GPa": 7.8, "kinetic_energy_and_motion": "O 63%, Mg 37%; stretches Mg–O"}, {"frequency_cm-1": 553, "symmetry": "A′", "allowed_in": "Raman and infrared", "gruneisen_parameter": 1.18, "slope_cm-1_per_GPa": 5.1, "kinetic_energy_and_motion": "O 96%; stretches Mg–O"}, {"frequency_cm-1": 555, "symmetry": "A′", "allowed_in": "Raman and infrared", "gruneisen_parameter": 1.23, "slope_cm-1_per_GPa": 5.3, "kinetic_energy_and_motion": "O 96%; stretches Zn–O and Mg–O"}], "bulk_modulus_GPa": 128, "percent_change_of_axes_for_1_percent_of_volume": {"a": 0.45, "b": 0.24, "c": 0.25}}, "structure": {"cell": {"a": 11.656, "b": 3.274, "c": 5.655, "beta": 119}, "sites": [["Mg", "2a", 0, 0, 0], ["Mg", "2a", 0.2488, 0, 0.915], ["Mg", "2a", 0.498, 0, 0.5028], ["Zn", "2a", 0.7461, 0, 0.4172], ["O", "2a", 0.0554, 0, 0.723], ["O", "2a", 0.3032, 0, 0.3046], ["O", "2a", 0.5503, 0, 0.2197], ["O", "2a", 0.8053, 0, 0.8086]], "relaxed_in": "r²SCAN", "starting_structure": "an ordered model of a disordered alloy, made by putting other elements into a structure from the Materials Project or the Crystallography Open Database and relaxing it with the learned potential PET-OMat"}, "ground_state": {"method": "r²SCAN", "program": "dft", "energy_above_hull_meV_per_atom": 82, "magnetic_order": "none"}, "notes_on_the_results": {"notes": ["A separate calculation of its harmonic spectrum, by frozen waves, found no imaginary mode at its own wavevectors.", "The remaining notes are on the crystal's structure and ground state.", "Another structure of this formula, one from the Materials Project in space group Pm-3m, lies 60 meV per atom below the crystal."]}, "run_times": {"this_property": ["r²SCAN relaxation in a fixed cell, 9 runs (8 atoms, 384 k-points): from 7 s (1 step) to 20 s (4 steps) on 16 vCPUs, summing to 1.8 min.", "r²SCAN DFPT Γ-point phonons with their ground state, 3 runs (8 atoms, 96 k-points): 14 to 15 s each on 16 vCPUs (AMD EPYC), summing to 43 s.", "Together these used 39 vCPU-minutes."]}}